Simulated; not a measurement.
{"formula": "FrK2VO4", "space_group": "I-42m", "property": "refractive index and optical absorption", "method": {"name": "r²SCAN+U by independent particles, moved to HSE06's gap, without excitons, local fields, phonons or spin–orbit coupling", "program": "dft", "known_error": "In our tests on 54 crystals with direct gaps over 1.2 eV, it missed the refractive index measured below the gap by 3% on average, while Abbe numbers were about a quarter too high, and absorption near the edge was often only half the measured."}, "notes": ["The onsets share the error of HSE06's gap. In our tests on 35 oxides of early transition metals to which it gave over 4 eV, HSE06's gap was always wider than the measured one, mostly an edge of absorption, by 1.0 eV on average.", "The remaining notes are on the crystal's structure and ground state.", "Nearly all the compounds of Fr from which the hull is built are copies of like elements' compounds, so a missing competing phase is likelier than usual.", "In our tests on oxides, the gap in r²SCAN with a U missed measured ones by 0.5 eV on average, and was about as often too wide as too narrow."], "caution": "Some of these results are doubtful; see the notes after them.", "structure": {"cell": {"a": 6.417, "c": 7.953}, "sites": [["Fr", "2a", 0, 0, 0], ["K", "4d", 0, 0.5, 0.25], ["V", "2b", 0, 0, 0.5], ["O", "8i", 0.1557, 0.1557, 0.3764]], "relaxed_in": "r²SCAN+U (U = 1 eV on V)", "starting_structure": "a guess, made by putting other elements into another crystal's structure, with its cell estimated from like compounds, by learned potentials and a fit to DFT's volumes"}, "values": {"refractive_index_at_long_wavelengths": 1.75, "electronic_permittivity": 3.07, "refractive_index_at_589_nm": 1.79, "refractive_index_at_589_nm_by_polarisation": {"across c": 1.79, "along c": 1.78}, "birefringence_at_long_wavelengths": 0.011, "birefringence_at_589_nm": 0.012, "abbe_number": 32, "onset_of_direct_absorption_at_1_per_μm_eV": 5.29, "onset_above_band_gap_eV": 0.04, "onset_of_direct_absorption_at_10_per_μm_eV": 5.45, "direct_absorption_at_589_nm_per_μm": 0, "efficiency_of_an_ideal_solar_cell_0.5_μm_thick_by_direct_absorption_percent": 0.0}, "ground_state": {"method": "r²SCAN+U", "program": "dft", "energy_above_hull_meV_per_atom": 17, "magnetic_order": "none"}, "notes_on_the_results": {"notes": ["Every transition is moved up by 0.97 eV, which makes the least direct gap 5.25 eV, as in HSE06. That is also its band gap.", "The transition across r²SCAN+U's least direct gap, at Γ, is weak: its Kane energy 2|p|²/m is 0.68 eV, as a mean over polarisations (1.0 across c and 0.00 along c). That is summed over the 2 transitions within about 0.03 eV of the lowest. The first transition at that point whose mean Kane energy is 1 eV or more lies 1.56 eV higher.", "Some polarisation reaches 1 per μm at 5.27 eV, and at 5.48 eV all of them do, a spread of 0.22 eV. By axis, it is first reached at 5.27 eV across c and 5.48 eV along c.", "Up to 12 eV, the mean ε₂, smoothed by 0.1 eV, has 6 peaks, of which the lowest in energy and the most prominent are 5.1 at 5.7 eV, 3.3 at 6.9 eV, 5.5 at 8.0 eV and 4.5 at 9.0 eV.", "Spin–orbit coupling, which is left out, narrows the band gap by 0.07 eV, and may move the onsets by as much."]}, "run_times": {"this_property": ["HSE06 single point with band energies (8 atoms, 3×3×3 k-mesh, bands at 6 k-points): 18 s on 16 vCPUs (Intel Xeon).", "r²SCAN+U single point with independent-particle optics, 2 runs (8 atoms, 6×6×6 k-mesh): 22 s (1 k-point for the optics, 23 empty bands) and 2.4 min (37 empty bands, k·p interpolation between the k-points) on 4 vCPUs (Intel Xeon).", "Together these used 16 vCPU-minutes."]}}